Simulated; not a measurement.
{"series": "Core levels of the products of the adsorption of SiF4 on bare silicides and aluminides", "what_changes": "the compound", "about": "These values are gathered from the members' own records, and the series may have further members that aren't given here. A pair of members is compared in the methods that have both. The methods disagree on it if two put it in opposite orders, each by more than any stated margin, and it's otherwise too close to tell if one is within that margin. Signs are counted likewise. A percentage is null where the mean size is within the margin. Agreement between methods doesn't show that they're right.", "quantities": [{"quantity": "Si 2p3/2 binding energy from the Fermi level, in eV", "methods_and_checks": ["Plane-wave PAW DFT in VASP 6.6.1, as the difference of total energies with and without a core hole, corrected on a surface for the hole's periodic images. Each functional takes the same structure, which r²SCAN+rVV10 in our DFT code relaxed, mostly from a learned potential's proposal. Each element's binding energies are tied to one measured line, so the functionals' agreement on their size shows little, and it's their changes between members that test them. The runs have a frozen core, and on our test molecules r²SCAN's 2p shifts of Al, Si, P and S were on average 6 to 7% larger than all-electron PySCF's, by up to 0.6 eV, and some metals' were off by as large a share or more. A small shift whose initial- and final-state parts nearly cancel can be off by a larger one. A member with unlike atoms of an element gives the sort that its note names. Unless the quantity names an element, that atom can be of another element from one member to the next, as the one that binds comes first. Outside metals each face has its own zero, its vacuum level, so a change of binding energy between faces includes that of their potentials, and spectra wouldn't show it as it stands. Members can differ in their site and coverage, and their own records have the known errors."], "members": [{"member": "bare CoSi₂(111), ending in a Si–Co–Si trilayer", "note": "2p3/2 of Si in F3Si, bonded to 3 F, and to Co of the surface; its sort is unchecked against measurements", "r²SCAN": 101.44, "RPBE": 101.4, "PBEsol": 101.4}, {"member": "bare NiSi(010), in the setting Pnma, whose b is the shortest axis", "note": "2p3/2 of Si in F3Si, bonded to 3 F, and to Si of the surface; its sort is unchecked against measurements", "r²SCAN": 102.29, "RPBE": 102.17, "PBEsol": 102.12}, {"member": "bare RuAl(110)", "note": "2p3/2 of Si in F3Si, bonded to 3 F, and to Ru of the surface; its sort is unchecked against measurements", "r²SCAN": 101.35, "RPBE": 101.3, "PBEsol": 101.28}], "agreement": {"margin": 0.1, "all methods": {"on_each_member's_sign": {"agree": 3, "disagree": 0}, "on_each_pair's_order": {"agree": 2, "disagree": 0, "too_close_to_tell": 1}}, "RPBE against r²SCAN": {"on_each_member's_sign": {"agree": 3, "disagree": 0}, "on_each_pair's_order": {"agree": 2, "disagree": 0, "too_close_to_tell": 1}, "mean_difference": -0.07, "mean_absolute_difference_as_percent_of_the_mean_size": 0.1, "mean_absolute_difference_in_changes_between_members_as_percent_of_their_mean_size": 8.5}, "PBEsol against r²SCAN": {"on_each_member's_sign": {"agree": 3, "disagree": 0}, "on_each_pair's_order": {"agree": 2, "disagree": 0, "too_close_to_tell": 1}, "mean_difference": -0.0933, "mean_absolute_difference_as_percent_of_the_mean_size": 0.1, "mean_absolute_difference_in_changes_between_members_as_percent_of_their_mean_size": 13.8}}}, {"quantity": "shift from free SiF4's Si bonded to 4 F, in eV", "methods_and_checks": ["Plane-wave PAW DFT in VASP 6.6.1, as the difference of total energies with and without a core hole, corrected on a surface for the hole's periodic images. Each functional takes the same structure, which r²SCAN+rVV10 in our DFT code relaxed, mostly from a learned potential's proposal. Each element's binding energies are tied to one measured line, so the functionals' agreement on their size shows little, and it's their changes between members that test them. The runs have a frozen core, and on our test molecules r²SCAN's 2p shifts of Al, Si, P and S were on average 6 to 7% larger than all-electron PySCF's, by up to 0.6 eV, and some metals' were off by as large a share or more. A small shift whose initial- and final-state parts nearly cancel can be off by a larger one. A member with unlike atoms of an element gives the sort that its note names. Unless the quantity names an element, that atom can be of another element from one member to the next, as the one that binds comes first. Outside metals each face has its own zero, its vacuum level, so a change of binding energy between faces includes that of their potentials, and spectra wouldn't show it as it stands. Members can differ in their site and coverage, and their own records have the known errors."], "members": [{"member": "bare CoSi₂(111), ending in a Si–Co–Si trilayer", "note": "2p3/2 of Si in F3Si, bonded to 3 F, and to Co of the surface; counted from free SiF4's Si bonded to 4 F; its sort is unchecked against measurements", "r²SCAN": -5.14, "RPBE": -5.09, "PBEsol": -5.0}, {"member": "bare NiSi(010), in the setting Pnma, whose b is the shortest axis", "note": "2p3/2 of Si in F3Si, bonded to 3 F, and to Si of the surface; counted from free SiF4's Si bonded to 4 F; its sort is unchecked against measurements", "r²SCAN": -4.86, "RPBE": -4.84, "PBEsol": -4.75}, {"member": "bare RuAl(110)", "note": "2p3/2 of Si in F3Si, bonded to 3 F, and to Ru of the surface; counted from free SiF4's Si bonded to 4 F; its sort is unchecked against measurements", "r²SCAN": -5.77, "RPBE": -5.66, "PBEsol": -5.51}], "agreement": {"margin": 0.1, "all methods": {"on_each_member's_sign": {"agree": 3, "disagree": 0}, "on_each_pair's_order": {"agree": 3, "disagree": 0}}, "RPBE against r²SCAN": {"on_each_member's_sign": {"agree": 3, "disagree": 0}, "on_each_pair's_order": {"agree": 3, "disagree": 0}, "mean_difference": 0.06, "mean_absolute_difference_as_percent_of_the_mean_size": 1.1, "mean_absolute_difference_in_changes_between_members_as_percent_of_their_mean_size": 9.9}, "PBEsol against r²SCAN": {"on_each_member's_sign": {"agree": 3, "disagree": 0}, "on_each_pair's_order": {"agree": 3, "disagree": 0}, "mean_difference": 0.17, "mean_absolute_difference_as_percent_of_the_mean_size": 3.2, "mean_absolute_difference_in_changes_between_members_as_percent_of_their_mean_size": 16.5}}}, {"quantity": "F 1s binding energy from the Fermi level, in eV", "methods_and_checks": ["Plane-wave PAW DFT in VASP 6.6.1, as the difference of total energies with and without a core hole, corrected on a surface for the hole's periodic images. Each functional takes the same structure, which r²SCAN+rVV10 in our DFT code relaxed, mostly from a learned potential's proposal. Each element's binding energies are tied to one measured line, so the functionals' agreement on their size shows little, and it's their changes between members that test them. The runs have a frozen core, and on our test molecules r²SCAN's 2p shifts of Al, Si, P and S were on average 6 to 7% larger than all-electron PySCF's, by up to 0.6 eV, and some metals' were off by as large a share or more. A small shift whose initial- and final-state parts nearly cancel can be off by a larger one. A member with unlike atoms of an element gives the sort that its note names. Unless the quantity names an element, that atom can be of another element from one member to the next, as the one that binds comes first. Outside metals each face has its own zero, its vacuum level, so a change of binding energy between faces includes that of their potentials, and spectra wouldn't show it as it stands. Members can differ in their site and coverage, and their own records have the known errors."], "members": [{"member": "bare CoSi₂(111), ending in a Si–Co–Si trilayer", "note": "1s of F, bonded to Si of the surface; its sort is unchecked against measurements", "r²SCAN": 684.4, "RPBE": 684.38, "PBEsol": 684.48}, {"member": "bare NiSi(010), in the setting Pnma, whose b is the shortest axis", "note": "1s of F, bonded to Si of the surface; its sort is unchecked against measurements", "r²SCAN": 685.07, "RPBE": 685.0, "PBEsol": 685.06}, {"member": "bare RuAl(110)", "note": "1s of F, bonded to Al and Ru of the surface; its sort is unchecked against measurements", "r²SCAN": 684.25, "RPBE": 684.18, "PBEsol": 684.3}], "agreement": {"margin": 0.1, "all methods": {"on_each_member's_sign": {"agree": 3, "disagree": 0}, "on_each_pair's_order": {"agree": 3, "disagree": 0}}, "RPBE against r²SCAN": {"on_each_member's_sign": {"agree": 3, "disagree": 0}, "on_each_pair's_order": {"agree": 3, "disagree": 0}, "mean_difference": -0.0533, "mean_absolute_difference_as_percent_of_the_mean_size": 0.0, "mean_absolute_difference_in_changes_between_members_as_percent_of_their_mean_size": 6.1}, "PBEsol against r²SCAN": {"on_each_member's_sign": {"agree": 3, "disagree": 0}, "on_each_pair's_order": {"agree": 3, "disagree": 0}, "mean_difference": 0.04, "mean_absolute_difference_as_percent_of_the_mean_size": 0.0, "mean_absolute_difference_in_changes_between_members_as_percent_of_their_mean_size": 11.0}}}, {"quantity": "shift from free SiF4's F bonded to Si, in eV", "methods_and_checks": ["Plane-wave PAW DFT in VASP 6.6.1, as the difference of total energies with and without a core hole, corrected on a surface for the hole's periodic images. Each functional takes the same structure, which r²SCAN+rVV10 in our DFT code relaxed, mostly from a learned potential's proposal. Each element's binding energies are tied to one measured line, so the functionals' agreement on their size shows little, and it's their changes between members that test them. The runs have a frozen core, and on our test molecules r²SCAN's 2p shifts of Al, Si, P and S were on average 6 to 7% larger than all-electron PySCF's, by up to 0.6 eV, and some metals' were off by as large a share or more. A small shift whose initial- and final-state parts nearly cancel can be off by a larger one. A member with unlike atoms of an element gives the sort that its note names. Unless the quantity names an element, that atom can be of another element from one member to the next, as the one that binds comes first. Outside metals each face has its own zero, its vacuum level, so a change of binding energy between faces includes that of their potentials, and spectra wouldn't show it as it stands. Members can differ in their site and coverage, and their own records have the known errors."], "members": [{"member": "bare CoSi₂(111), ending in a Si–Co–Si trilayer", "note": "1s of F, bonded to Si of the surface; counted from free SiF4's F bonded to Si; its sort is unchecked against measurements", "r²SCAN": -4.87, "RPBE": -4.9, "PBEsol": -4.85}, {"member": "bare NiSi(010), in the setting Pnma, whose b is the shortest axis", "note": "1s of F, bonded to Si of the surface; counted from free SiF4's F bonded to Si; its sort is unchecked against measurements", "r²SCAN": -4.78, "RPBE": -4.81, "PBEsol": -4.74}, {"member": "bare RuAl(110)", "note": "1s of F, bonded to Al and Ru of the surface; counted from free SiF4's F bonded to Si; its sort is unchecked against measurements", "r²SCAN": -5.58, "RPBE": -5.58, "PBEsol": -5.43}], "agreement": {"margin": 0.1, "all methods": {"on_each_member's_sign": {"agree": 3, "disagree": 0}, "on_each_pair's_order": {"agree": 2, "disagree": 0, "too_close_to_tell": 1}}, "RPBE against r²SCAN": {"on_each_member's_sign": {"agree": 3, "disagree": 0}, "on_each_pair's_order": {"agree": 2, "disagree": 0, "too_close_to_tell": 1}, "mean_difference": -0.02, "mean_absolute_difference_as_percent_of_the_mean_size": 0.4, "mean_absolute_difference_in_changes_between_members_as_percent_of_their_mean_size": 3.8}, "PBEsol against r²SCAN": {"on_each_member's_sign": {"agree": 3, "disagree": 0}, "on_each_pair's_order": {"agree": 2, "disagree": 0, "too_close_to_tell": 1}, "mean_difference": 0.07, "mean_absolute_difference_as_percent_of_the_mean_size": 1.4, "mean_absolute_difference_in_changes_between_members_as_percent_of_their_mean_size": 16.2}}}, {"quantity": "shift from the substrate's own line, of a surface atom that the species has changed, in eV", "methods_and_checks": ["Plane-wave PAW DFT in VASP 6.6.1, as the difference of total energies with and without a core hole, corrected on a surface for the hole's periodic images. Each functional takes the same structure, which r²SCAN+rVV10 in our DFT code relaxed, mostly from a learned potential's proposal. Each element's binding energies are tied to one measured line, so the functionals' agreement on their size shows little, and it's their changes between members that test them. The runs have a frozen core, and on our test molecules r²SCAN's 2p shifts of Al, Si, P and S were on average 6 to 7% larger than all-electron PySCF's, by up to 0.6 eV, and some metals' were off by as large a share or more. A small shift whose initial- and final-state parts nearly cancel can be off by a larger one. A member with unlike atoms of an element gives the sort that its note names. Unless the quantity names an element, that atom can be of another element from one member to the next, as the one that binds comes first. Outside metals each face has its own zero, its vacuum level, so a change of binding energy between faces includes that of their potentials, and spectra wouldn't show it as it stands. Members can differ in their site and coverage, and their own records have the known errors."], "members": [{"member": "bare CoSi₂(111), ending in a Si–Co–Si trilayer", "note": "2p3/2 of surface Co bonded to 7 Si, and to Si of the species; its sort is unchecked against measurements", "r²SCAN": 0.14, "RPBE": 0.11, "PBEsol": 0.11}, {"member": "bare NiSi(010), in the setting Pnma, whose b is the shortest axis", "note": "2p3/2 of surface Si bonded to 4 Ni and Si, and to F of the species; its sort is unchecked against measurements", "r²SCAN": 0.51, "RPBE": 0.44, "PBEsol": 0.44}, {"member": "bare RuAl(110)", "note": "3d5/2 of surface Ru bonded to 6 Al and 4 Ru, and to Si of the species; its sort is unchecked against measurements", "r²SCAN": 0.24, "RPBE": 0.21, "PBEsol": 0.19}], "agreement": {"margin": 0.1, "all methods": {"on_each_member's_sign": {"agree": 3, "disagree": 0}, "on_each_pair's_order": {"agree": 2, "disagree": 0, "too_close_to_tell": 1}}, "RPBE against r²SCAN": {"on_each_member's_sign": {"agree": 3, "disagree": 0}, "on_each_pair's_order": {"agree": 2, "disagree": 0, "too_close_to_tell": 1}, "mean_difference": -0.0433, "mean_absolute_difference_as_percent_of_the_mean_size": 14.6, "mean_absolute_difference_in_changes_between_members_as_percent_of_their_mean_size": 10.8}, "PBEsol against r²SCAN": {"on_each_member's_sign": {"agree": 3, "disagree": 0}, "on_each_pair's_order": {"agree": 2, "disagree": 0, "too_close_to_tell": 1}, "mean_difference": -0.05, "mean_absolute_difference_as_percent_of_the_mean_size": 16.9, "mean_absolute_difference_in_changes_between_members_as_percent_of_their_mean_size": 10.8}}}]}